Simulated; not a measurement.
{"formula": "NiS2", "space_group": "Pa-3", "property": "relaxed structure and ground state", "method": {"name": "RPBE", "program": "dft", "in_general": "The crystal is relaxed with density functional theory in a plane-wave PAW code, using RPBE, a GGA functional, with spin. DFT starts from a learned potential's guess (PET-MAD or PET-OMat) where that lies near the starting structure, and from the starting structure too where the guess goes far. A few collinear magnetic orders are tried wherever a moment survives, and the relaxation keeps the starting symmetry unless such an order lowers it. All this is at 0 K, for perfectly ordered crystals, without zero-point energy, spin–orbit coupling, a Hubbard U or long-range dispersion forces.", "caveats": ["The ground state's runs didn't search the filling of the open d or f shell, so a state of lower energy, perhaps with a gap, may have been missed."]}, "structure": {"cell": {"a": 5.716}, "sites": [["Ni", "4a", 0, 0, 0], ["S", "8c", 0.3942, 0.3942, 0.3942]], "relaxed_in": "RPBE", "starting_structure": "a measured one from the Crystallography Open Database", "before_relaxation": {"space_group": "Pa-3", "cell": {"a": 5.686}, "sites": [["Ni", "4a", 0, 0, 0], ["S", "8c", 0.3948, 0.3948, 0.3948]]}}, "values": {"volume_Å3_per_atom": 15.56, "density_g_per_cm3": 4.37, "formation_energy_eV_per_atom": -0.132, "band_gap_eV": 0.0, "magnetic_order": "antiferromagnetic", "net_spin_moment_μB_per_formula_unit": 0.0, "largest_atomic_spin_moment_μB": 0.85}, "measured": ["Measured at 295 K: a = 5.686 Å (Zeitschrift für Kristallographie 186, 213, 1989; COD 9008392). The relaxed volume is 1.6% larger. In the measured cell, the relaxed fractional coordinates put every atom within 0.01 Å of its measured place."], "notes_on_the_results": {"notes": ["Relaxed NiS₂: space group Pa-3, 12 atoms in the primitive cell, 15.56 Å³ per atom, 4.37 g/cm³", "Neighbours: Ni has 6 S at 2.41 Å [NiS₆ octahedron, angles 86 to 94°]. S has 1 S at 2.10 Å and 3 Ni at 2.41 Å.", "Formation energy: −0.132 eV per atom, from ferromagnetic fcc Ni (space group Fm-3m) and orthorhombic S₈ (space group Fddd).", "Magnetism: antiferromagnetic, with no net moment. Spins are opposed in 2/3 of the Ni–Ni pairs at 4.04 Å and in none at 5.72 Å. The spins form alternating (100) layers, 2.9 Å apart. The moments within atomic spheres, whose radii are about 0.4 of each atom's shortest bond and so grow with it, are Ni ±0.85, S ±0.03 μB. A first search missed these moments, which only some starts reach. DFT often gives such a metal moments that the real one lacks, so these may not be real.", "This is the lowest state found from ten collinear starts. On the structure relaxed from parallel spins, rougher runs with fewer k-points give the states these energies in meV per Ni, by the share of Ni–Ni pairs that are opposed: this order (2/3 at 4.02 Å and none at 5.68 Å), −38; 2/3 at 4.02 Å and 1/3 at 5.68 Å, −29; half at 4.02 Å and none at 5.68 Å, −26; half at 4.02 Å and all at 5.68 Å, −16.4; no moments, 0. With each relaxed and with the full k-points, this state lies 43 meV per Ni below the state without moments. The list leaves out further states, from −14.1 up.", "This order strains the crystal by up to 1.2%, which is averaged out in the structure above. Before that averaging, Ni has 6 S (4 at 2.39 and 2 at 2.44 Å).", "Band gap (RPBE): none, so it is a metal. The density of states at the Fermi level, averaged over about 0.1 eV, is 0.47 per eV per atom."]}, "run_times": {"this_calculation": ["RPBE single point, 14 runs (12 atoms): from 4 s (256 k-points, light settings) to 1.8 min (432 k-points, spin-polarised) on 4 vCPUs (Intel Xeon), summing to 7.2 min.", "RPBE single point, 6 runs (spin-polarised): from 15 s (24 atoms, 5×5×5 k-mesh, light settings) to 33 s (12 atoms, 432 k-points) on 16 vCPUs (Intel Xeon), summing to 2.4 min.", "RPBE relaxation (12 atoms, 250 k-points, 5 steps): 20 s on 4 vCPUs (Intel Xeon).", "RPBE relaxation, 4 runs (12 atoms, spin-polarised): from 21 s (250 k-points, 5 steps) to 2.8 min (250 k-points, 7 steps) on 16 vCPUs (Intel Xeon), summing to 5.9 min.", "RPBE single point with band energies (12 atoms, 432 k-points, bands at 298 k-points, spin-polarised): 32 s on 16 vCPUs (AMD EPYC).", "Together these used 2.9 vCPU-hours."]}}